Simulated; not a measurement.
{"formula": "SrLaAu3", "space_group": "Cmcm", "property": "relaxed structure and formation energy", "method": {"name": "r²SCAN", "program": "dft", "known_error": "On alloys and other crystals with few anions or none in our tests, it missed measured formation enthalpies by 0.05 eV per atom and volumes by 1.5% on average. Its competing phases and elements may have used any of our builds. Put on one zero, their energies agreed within 0.13 meV per atom in nine of ten, but about one magnetic run in fifty ended in another state."}, "notes": ["A learned potential took the relaxation's first steps, and DFT finished it. No distortion of lower symmetry was looked for, except any that an order of spins or orbitals brings, so the crystal may be unstable against one.", "The values with spin–orbit coupling rest on a further run, with no atom moved. All the others leave it out.", "The hull is built from a list of measured and predicted phases of these elements, in the same method. Most of those were relaxed by a learned potential and then loosely by DFT, which in a few left the potential's cell as it was.", "In our tests the cohesive energies of 22 transition metals missed by 0.4 eV per atom on average, and a compound carries its elements' errors in proportion.", "The states at the Fermi level are averaged over about 0.1 eV.", "A label such as Au1 counts that element's sites, in the structure's order.", "The formation energy is relative to fcc Sr (ferromagnetic in r²SCAN, unlike the real metal; the moments lower that metal by about 8 meV per Sr atom), double hcp La and fcc Au.", "Our list of phases has no other structure of this formula, so none was compared."], "values": {"formation_energy_eV_per_atom": -0.847, "energy_above_hull_meV_per_atom": 13, "cohesive_energy_eV_per_atom": 4.05, "band_gap_eV": 0.0, "states_at_fermi_level_per_eV_per_atom": 0.49, "unenhanced_sommerfeld_coefficient_mJ_per_K2_per_mol_of_atoms": 1.15, "density_g_per_cm3": 10.1, "volume_Å3_per_atom": 26.88, "magnetic_order": "none", "formation_energy_with_spin_orbit_eV_per_atom": -0.852, "band_gap_with_spin_orbit_eV": 0.0, "states_at_fermi_level_with_spin_orbit_per_eV_per_atom": 0.48, "dimensions_of_bonding": 3, "is_polar": false, "nearest_neighbours_Å": {"Au–Au": 2.74, "La–Au": 3.09, "Sr–Au": 3.32}, "neighbours": {"Sr": "12 Au (10 at 3.32 to 3.45 and 2 at 3.89 Å)", "La": "7 Au (2 at 3.09, 4 at 3.10 and 1 at 3.26 Å)", "Au1": "3 Au (1 at 2.74 and 2 at 2.97 Å), 2 La at 3.09 Å and 4 Sr at 3.39 Å", "Au2": "3 Au at 2.74 Å and 6 Sr (4 at 3.32 and 2 at 3.45 Å)", "Au3": "2 Au at 2.97 Å, 5 La (4 at 3.10 and 1 at 3.26 Å) and 2 Sr at 3.89 Å"}, "lowest_mixture_of_other_formulas": [{"formula": "LaAu2", "space_group": "P6/mmm", "share_of_atoms": 0.6, "formation_energy_eV_per_atom": -0.885, "structure_is_by_analogy": true}, {"formula": "SrAu", "space_group": "P2_1/m", "share_of_atoms": 0.4, "formation_energy_eV_per_atom": -0.822, "structure_is_from": "the Materials Project"}], "energy_above_that_mixture_meV_per_atom": 13}, "structure": {"cell": {"a": 4.049, "b": 28.891, "c": 4.596}, "sites": [["Sr", "4c", 0, 0.0706, 0.25], ["La", "4c", 0, 0.7986, 0.25], ["Au", "4c", 0, 0.3793, 0.25], ["Au", "4c", 0, 0.474, 0.25], ["Au", "4c", 0, 0.6856, 0.25]], "relaxed_in": "r²SCAN", "before_relaxation": {"source": "a calculated one from the Alexandria database", "space_group": "Cmcm", "cell": {"a": 4.038, "b": 29.082, "c": 4.663}, "sites": [["Sr", "4c", 0, 0.0715, 0.25], ["La", "4c", 0, 0.7979, 0.25], ["Au", "4c", 0, 0.3788, 0.25], ["Au", "4c", 0, 0.4739, 0.25], ["Au", "4c", 0, 0.6862, 0.25]]}}, "notes_on_the_results": {"notes": ["The relaxed crystal is itself among the listed phases, one from Alexandria.", "No lower state came from starting with parallel or opposed spins."]}, "run_times": {"relaxation_and_ground_state": ["The learned potential PET-MAD, first guess at the structure, which DFT may not use (10 atoms): 10 s on 4 vCPUs (Intel Xeon).", "r²SCAN single point, 8 runs (10 atoms): from 14 s (120 k-points, light settings) to 41 s (120 k-points, spin-polarised, light settings) on 4 vCPUs (AMD EPYC), summing to 3.2 min.", "r²SCAN single point, 5 runs: from 12 s (20 atoms, 60 k-points, spin-polarised, light settings) to 43 s (20 atoms, 100 k-points, spin-polarised, light settings) on 16 vCPUs, summing to 2.0 min.", "r²SCAN relaxation, 2 runs (10 atoms): 14 s (160 k-points, 6 steps) and 22 s (495 k-points, 5 steps) on 16 vCPUs (AMD EPYC).", "r²SCAN single point with band energies (10 atoms, 200 k-points, bands at 177 k-points): 19 s on 16 vCPUs (AMD EPYC).", "r²SCAN single point with density of states (10 atoms, 100 k-points, 800-point k-mesh for the density of states): 14 s on 16 vCPUs (AMD EPYC).", "r²SCAN+SOC single point with density of states (10 atoms, 100 k-points, 800-point k-mesh for the density of states): 47 s on 16 vCPUs (AMD EPYC).", "Together these used 77 vCPU-minutes."]}}